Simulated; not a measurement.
{"material": "I4₁/amd WB(001) on I4/mmm MoSi₂(001)", "family": "joints between two conductors", "design": {"substrate": "MoSi2", "film": "WB", "fit": 1}, "method": "One abrupt interface between two stoichiometric slabs in vacuum, at 0 K, with the film strained to the substrate. Indices are on the axes of each space group's standard setting. Each crystal was relaxed beforehand in r²SCAN+rVV10 in VASP. The learned potential PET-MAD ranked its faces and endings, and with D3 chose the arrangement, and but for magnetic metals and some other magnets set the film's thinning and inner displacements and each slab's far face, which DFT holds as they are. r²SCAN+rVV10 in our DFT code (PAW, 480 eV, dipole correction) relaxed up to 6 Å on each side of the interface, and the same atoms of each slab alone, for up to three pairs of endings. The values are those of the pair with the highest work of separation less the cost of its two cuts, which is the potential's less what the bare slabs gain in DFT.", "check_against_measurements": {"summary": "The works were compared with published values for 30 pairs. The 6 pairs of solid elements, whose values rest on estimated surface energies, were 0.27 J/m² off (root mean square), but the 24 of a metal on a carbide, nitride or boride, mostly measured as liquid drops and then raised by 28% (the median by which the solid metals' calculated surface energies exceed their liquids' measured surface tensions), were 1.3 J/m² too high on average, and their differences hardly beat predicting none (1.15 against 1.26 J/m²). The work functions of 41 faces, nearly all of elements, were 0.31 eV off, and 0.11 eV too low on average. Works between other compounds, and the distance, are unchecked. About a fifth of the library was added after this comparison: most of its magnets, ordered alloys and semimetals, every crystal of over 24 atoms, and those with Pr, Nd or a noble gas.", "properties": {"work of separation": {"bar": "missed, with an error in a change of 1.18 J/m², against a bar of 0.45 and 1.44 for predicting no change", "least_change_taken_as_resolved": "1.45 J/m²"}, "contact potential": {"bar": "missed, with an error in a change of 0.41 eV, against a bar of 0.30 and 0.82 for predicting no change", "least_change_taken_as_resolved": "0.45 eV"}}}, "warnings": ["Nothing tests how far the two crystals would react in time, or whether this interface could be grown. Other faces, endings or oxygen contents can give very different values."], "substrate": {"formula": "MoSi2", "space_group": "I4/mmm", "lattice_lengths_A": [3.198, 3.198, 7.817], "face": "(001)", "cells_in_the_ending": 1, "outer_planes_before_relaxing": "Si, Mo at 1.3 Å, Si at 2.6 Å", "on_the_relaxed_bare_face": "each element's outermost atom lies at a depth of 0.0 Å for Si and 1.2 Å for Mo", "bare_work_function_eV": 4.57}, "film": {"formula": "WB", "space_group": "I4_1/amd", "lattice_lengths_A": [3.123, 3.123, 16.836], "face": "(001)", "cells_in_the_ending": 1, "outer_planes_before_relaxing": "B, W at 0.7 Å, W at 2.5 Å", "on_the_relaxed_bare_face": "each element's outermost atom lies at a depth of 0.0 Å for B and 0.4 Å for W", "note": "The lattice lengths are the unstrained crystal's, and the bare levels the strained film's.", "bare_work_function_eV": 4.63}, "fit": "1 cell of WB(001) on 1 of MoSi₂(001), with [100] along [100], in 10.2 Å² and 21 atoms; the film is strained by +2.4% and +2.4% in the plane and −1.6% along its normal", "values": {"work_of_separation_J_per_m2": 3.35, "shortest_distance_across_A": 2.31, "contact_potential_eV": 0.06}, "standard_errors": {}, "definitions": {"work_of_separation_J_per_m2": "The energy to part the interface into two relaxed slabs, with the film still strained.", "shortest_distance_across_A": "The shortest distance between an atom of the substrate and one of the film.", "contact_potential_eV": "The film's work function less the substrate's, on the bare faces that join."}, "search": ["the learned potential PET-MAD, with D3's dispersion, relaxed 32 placings, and has a work of separation of 3.45 J/m² for this one", "MoSi₂ ends, before relaxing and in one cell of its face, in Si, Mo at 1.3 Å, Si at 2.6 Å", "WB ends, before relaxing and in one cell of its face, in B, W at 0.7 Å, W at 2.5 Å"], "other_endings": [], "bonding": "shortest distance across 2.31 Å (B–Si, the film's atom first); contacts within 1.17 times their covalent radii and 0.7 Å of both atoms' shortest: W–Si 19.6 per nm² at 2.56 Å", "structure": {"cell_A": [[3.198, 0.0, 0.0], [0.0, 3.198, 0.0], [0.0, 0.0, 35.84]], "symbols": "Si Mo Si Si Mo Si Si Mo Si B W W B B W W B B W W B", "substrate_atoms": 9, "positions_from_the_learned_potential_A": [[1.6, 1.6, 6.58], [3.2, 3.2, 7.82], [1.6, 1.6, 9.08], [3.2, 0.0, 10.38], [1.6, 1.6, 11.65], [3.2, 0.0, 12.94], [1.6, 1.6, 14.19], [3.2, 0.0, 15.51], [1.6, 1.6, 16.68], [3.2, 1.6, 29.26], [1.6, 0.0, 28.79], [0.0, 1.6, 26.99], [1.6, 0.01, 26.38], [1.6, 1.6, 25.29], [0.0, 0.0, 24.62], [1.6, 1.6, 22.87], [3.2, 0.0, 22.19], [1.6, 0.0, 21.13], [3.2, 1.6, 20.5], [1.6, 0.0, 18.63], [0.0, 1.6, 18.21]], "relaxed_positions_A": [[1.6, 1.6, 6.58], [3.2, 3.2, 7.82], [1.6, 1.6, 9.08], [3.2, 0.0, 10.38], [1.6, 1.6, 11.65], [3.2, 0.0, 12.94], [1.6, 1.6, 14.25], [3.2, -0.0, 15.53], [1.6, 1.6, 16.77], [3.19, 1.6, 29.43], [1.59, 0.0, 28.96], [-0.01, 1.6, 27.17], [1.59, 0.0, 26.56], [1.59, 1.6, 25.47], [-0.01, 0.0, 24.8], [1.59, 1.6, 23.05], [3.19, 0.0, 22.37], [1.59, 0.0, 21.31], [3.19, 1.6, 20.69], [1.59, 0.0, 18.76], [-0.01, 1.6, 18.44]], "largest_force_eV_per_A": 0.028}, "run_times": ["structure search with the learned potential PET-MAD and D3 (21 atoms): 72 s on 16 vCPUs (AMD EPYC).", "r²SCAN+rVV10 relaxation of a slab in our DFT code, 3 runs (9 to 21 atoms): 20 to 40 s each on 16 vCPUs (AMD EPYC, Intel Xeon).", "r²SCAN+rVV10 single point of a slab in our DFT code, 3 runs (9 to 21 atoms): 6 to 23 s each on 16 vCPUs (AMD EPYC, Intel Xeon)."]}